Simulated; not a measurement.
{"formula": "KScSiSe4", "space_group": "P2_1/m", "property": "band gap", "method": {"name": "HSE06, without phonons or spin–orbit coupling, but for the values that name the coupling", "program": "dft", "known_error": "In our tests on 150 semiconductors to which it gave 1 to 4 eV, HSE06 missed the measured gap by 0.3 eV on average, and was up to about 1 eV too narrow in ionic ones."}, "notes": ["Coordinates of k are in the reciprocal axes of the conventional cell."], "values": {"band_gap_eV": 2.29, "gap_type": "indirect", "valence_top_at": "Γ", "conduction_bottom_at": "zone-boundary point k = (0.5, 0, −0.5)", "least_direct_gap_eV": 2.37, "least_direct_gap_at": "zone-boundary point k = (0.5, 0, −0.5)", "band_gap_with_spin_orbit_eV": 2.27}, "structure": {"cell": {"a": 6.406, "b": 6.86, "c": 8.772, "beta": 108.33}, "sites": [["K", "2e", 0.2374, 0.25, 0.054], ["Sc", "2e", 0.2243, 0.25, 0.5513], ["Si", "2e", 0.7717, 0.25, 0.6658], ["Se", "2e", 0.5439, 0.25, 0.4138], ["Se", "2e", 0.5721, 0.25, 0.8339], ["Se", "4f", 0.0129, 0.5039, 0.7051]], "relaxed_in": "r²SCAN+rVV10", "starting_structure": "a calculated one from the Alexandria database"}, "ground_state": {"method": "r²SCAN+rVV10", "program": "dft", "energy_above_hull_meV_per_atom": 31, "band_gap_eV": 1.68, "magnetic_order": "none"}, "notes_on_the_results": {"notes": ["The gap with spin–orbit coupling is HSE06's, less the 0.02 eV that the coupling takes from the gap in r²SCAN on this structure."]}, "run_times": {"this_property": ["HSE06 single point with band energies (14 atoms, 24 k-points, bands at 6 k-points): 57 s on 16 vCPUs (Intel Xeon).", "r²SCAN single point (14 atoms, 24 k-points): 14 s on 4 vCPUs (Intel Xeon).", "r²SCAN single point (14 atoms, 120 k-points): 12 s on 16 vCPUs (Intel Xeon).", "r²SCAN single point with band energies, 2 runs (14 atoms, 24 k-points): 11 s (bands at 49 k-points) and 17 s (bands at 84 k-points) on 16 vCPUs (Intel Xeon).", "r²SCAN single point with band energies (14 atoms, 24 k-points, bands at 20 k-points): 19 s on 4 vCPUs (Intel Xeon).", "r²SCAN+SOC single point with band energies (14 atoms, 24 k-points, with a search for the band edges over many further k-points): 31 s on 16 vCPUs (Intel Xeon).", "Together these used 36 vCPU-minutes.", "Of these, the runs added for a study of the band edges with spin–orbit coupling (methods run: r²SCAN, r²SCAN+SOC) used 21 vCPU-minutes.", "A calculation may also rest on runs that weren't added for it."]}}